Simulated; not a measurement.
{"formula": "La6CoRh2", "space_group": "P2_1/c", "property": "electric field gradients and quadrupole couplings", "method": {"name": "r²SCAN", "program": "dft", "known_error": "In our tests on 74 crystals, none a known magnet or with a U, 83 quadrupole couplings lay typically 10% from the measured ones, but small ones can be far off, and in four salts with nearly degenerate d orbitals Fe's Mössbauer splittings were mostly 1.6 to 3 times too large."}, "notes": ["The gradients are for atoms at rest. Vzz is the tensor's principal value of largest size. A coupling is the size of eQVzz/h, for the isotope's tabulated quadrupole moment Q (Stone, IAEA, INDC(NDS)-0833, 2021). A site's number counts its element's sites in the structure's order.", "At La1, La2, La3 and Rh, a coarser mesh of k-points may change the gradient by up to a quarter, or by 0.04 × 10²¹ V/m² where it is small.", "The gradients are those of the magnetic state, whose order, uneven filling of the orbitals or slight distortion can give a site a gradient or an asymmetry that the structure's symmetry forbids. Where it makes a site's atoms differ, the largest is given. An NQR line leaves out the hyperfine field of that order, which would split it.", "The remaining notes are on the crystal's structure and ground state.", "r²SCAN puts the magnetic metals Cr, Fe and Co too low in energy beside many of their compounds, so one that has been made can seem unstable, most of all where that element is among its competing phases."], "caution": "Some of these results are doubtful; see the notes after them.", "values": {"sites": {"La1": {"Vzz_1e21_V_per_m2": -2.9, "asymmetry": 0.29, "isotope": "139La", "quadrupole_coupling_size_MHz": 14.5, "highest_NQR_line_MHz": 3.07}, "La2": {"Vzz_1e21_V_per_m2": -3.85, "asymmetry": 0.71, "isotope": "139La", "quadrupole_coupling_size_MHz": 19.2, "highest_NQR_line_MHz": 3.89}, "La3": {"Vzz_1e21_V_per_m2": -8.5, "asymmetry": 0.36, "isotope": "139La", "quadrupole_coupling_size_MHz": 42.3, "highest_NQR_line_MHz": 8.95}, "Co": {"Vzz_1e21_V_per_m2": 4.03, "asymmetry": 0.83, "Vzz_axis": "towards a neighbouring La", "isotope": "59Co", "quadrupole_coupling_size_MHz": 41.0, "highest_NQR_line_MHz": 8.13}, "Rh": {"Vzz_1e21_V_per_m2": -10.7, "asymmetry": 0.07}}}, "structure": {"cell": {"a": 6.863, "b": 7.419, "c": 12.293, "beta": 121.16}, "sites": [["La", "4e", 0.0788, 0.065, 0.2454], ["La", "4e", 0.2617, 0.6875, 0.0832], ["La", "4e", 0.376, 0.1739, 0.0639], ["Co", "2a", 0, 0, 0], ["Rh", "4e", 0.3213, 0.1102, 0.7814]], "relaxed_in": "r²SCAN", "starting_structure": "a calculated one from the Alexandria database"}, "ground_state": {"method": "r²SCAN", "program": "dft", "energy_above_hull_meV_per_atom": 54, "magnetic_order": "ferromagnetic", "kind_of_order_is_decided_in_this_method": false}, "notes_on_the_results": {"notes": ["By Löwdin's projections, Co's d orbitals hold 8.00 electrons, and dxy + dx²−y² − (dxz + dyz)/2 − dz² is −0.01, with z along the axis of Vzz. These counts move charge from anions to cations, so they compare only between sites with like neighbours, and to about 0.03 electron. A positive imbalance makes Vzz more positive, but uneven p orbitals, which aren't counted, often outweigh it.", "Where the asymmetry is near 1, Vzz's sign and axis say little.", "The remaining notes are on the crystal's structure and ground state.", "The magnetic order is undecided, since the lowest states are too close to rank with confidence. DFT often gives a metal weak moments that the real one lacks, so this one's may not be real."]}, "run_times": {"this_property": ["r²SCAN single point with electric field gradients, 2 runs (18 atoms, spin-polarised): 4.7 min (168 k-points) and 8.4 min (360 k-points) on 16 vCPUs (Intel Xeon).", "r²SCAN single point (18 atoms, 168 k-points, spin-polarised): 2.1 min on 32 vCPUs (AMD EPYC).", "Together these used 4.6 vCPU-hours."]}}